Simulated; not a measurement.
{"formula": "Y4SnC2S", "space_group": "P-6m2", "property": "relaxed structure and formation energy", "method": {"name": "r²SCAN", "program": "dft", "known_error": "On alloys and other crystals with few anions or none in our tests, it missed measured formation enthalpies by 0.05 eV per atom and volumes by 1.5% on average. Its competing phases and elements may have used any of our builds. Put on one zero, their energies agreed within 0.13 meV per atom in nine of ten, but about one magnetic run in fifty ended in another state."}, "notes": ["A learned potential took the relaxation's first steps, and DFT finished it. No distortion of lower symmetry was looked for, except any that an order of spins or orbitals brings, so the crystal may be unstable against one.", "The values with spin–orbit coupling rest on a further run, with no atom moved. All the others leave it out.", "The hull is built from a list of measured and predicted phases of these elements, in the same method. Most of those were relaxed by a learned potential and then loosely by DFT, which in a few left the potential's cell as it was.", "In our tests the cohesive energies of 22 transition metals missed by 0.4 eV per atom on average, and a compound carries its elements' errors in proportion.", "The states at the Fermi level are averaged over about 0.1 eV.", "A label such as Y1 counts that element's sites, in the structure's order.", "Our list of phases has no other structure of this formula, so none was compared."], "values": {"formation_energy_eV_per_atom": -1.087, "energy_above_hull_meV_per_atom": 54, "cohesive_energy_eV_per_atom": 5.83, "band_gap_eV": 0.0, "states_at_fermi_level_per_eV_per_atom": 0.16, "unenhanced_sommerfeld_coefficient_mJ_per_K2_per_mol_of_atoms": 0.38, "density_g_per_cm3": 5.26, "volume_Å3_per_atom": 20.92, "magnetic_order": "none", "formation_energy_with_spin_orbit_eV_per_atom": -1.088, "band_gap_with_spin_orbit_eV": 0.0, "states_at_fermi_level_with_spin_orbit_per_eV_per_atom": 0.17, "dimensions_of_bonding": 3, "is_polar": false, "nearest_neighbours_Å": {"Y–C": 2.5, "Y–S": 2.84, "Y–Sn": 3.35}, "neighbours": {"Y1": "3 C at 2.52 Å, 3 S at 2.84 Å and 10 Y (3 at 3.42, 6 at 3.67 and 1 at 3.77 Å) [YC₃S₃ octahedron, angles 81 to 94°]", "Y2": "3 C at 2.50 Å, 3 Sn at 3.35 Å and 9 Y (3 at 3.42 and 6 at 3.67 Å)", "Sn": "6 Y at 3.35 Å and 6 Sn at 3.67 Å [anticuboctahedron]", "C": "6 Y (3 at 2.50 and 3 at 2.52 Å)", "S": "6 Y at 2.84 Å"}, "lowest_mixture_of_other_formulas": [{"formula": "Y2CS", "space_group": "R-3m", "share_of_atoms": 0.409, "formation_energy_eV_per_atom": -1.54, "structure_is_from": "Alexandria"}, {"formula": "Y5Sn3S", "space_group": "P6_3/mcm", "share_of_atoms": 0.204, "formation_energy_eV_per_atom": -1.273, "structure_is_by_analogy": true}, {"formula": "Y4Sn2C", "space_group": "I4/mmm", "share_of_atoms": 0.199, "formation_energy_eV_per_atom": -0.835, "structure_is_from": "OQMD"}, {"formula": "Y4C7", "space_group": "P2_1/c", "share_of_atoms": 0.188, "formation_energy_eV_per_atom": -0.451, "structure_is_from": "the Materials Project"}], "energy_above_that_mixture_meV_per_atom": 54}, "structure": {"cell": {"a": 3.675, "c": 14.311}, "sites": [["Y", "2g", 0, 0, 0.3681], ["Y", "2h", "1/3", "2/3", 0.1809], ["Sn", "1a", 0, 0, 0], ["C", "2i", "2/3", "1/3", 0.2732], ["S", "1d", "1/3", "2/3", 0.5]], "relaxed_in": "r²SCAN", "before_relaxation": {"source": "a calculated one from the Open Quantum Materials Database", "space_group": "P-6m2", "cell": {"a": 3.674, "c": 14.349}, "sites": [["Y", "2g", 0, 0, 0.3679], ["Y", "2h", "1/3", "2/3", 0.1805], ["Sn", "1a", 0, 0, 0], ["C", "2i", "2/3", "1/3", 0.2724], ["S", "1d", "1/3", "2/3", 0.5]]}}, "notes_on_the_results": {"notes": ["Through its 3 C and 3 S, Y1 shares a face with 1 Y, edges with 9 Y, and corners with 9 Y (Y–C/S–Y 136 to 179°). Through its 3 C, Y2 shares edges with 3 Y, and corners with 9 Y (Y–C–Y 95 to 179°). That count leaves out Sn.", "The formation energy is relative to hcp Y (ferromagnetic in r²SCAN, unlike the real metal; the moments lower that metal by about 40 meV per Y atom), grey Sn, graphite and orthorhombic S₈.", "No lower state came from starting with parallel spins."]}, "run_times": {"relaxation_and_ground_state": ["The learned potential PET-MAD, first guess at the structure, which DFT may not use (8 atoms): 18 s on 4 vCPUs (AMD EPYC).", "r²SCAN single point, 5 runs (8 atoms): from 16 s (300 k-points, light settings) to 34 s (784 k-points) on 4 vCPUs (Intel Xeon), summing to 1.9 min.", "r²SCAN relaxation (8 atoms, 300 k-points, 6 steps): 24 s on 4 vCPUs (Intel Xeon).", "r²SCAN relaxation (8 atoms, 784 k-points, 4 steps): 17 s on 16 vCPUs (Intel Xeon).", "r²SCAN single point with band energies (8 atoms, 363 k-points, bands at 125 k-points): 34 s on 4 vCPUs (Intel Xeon).", "r²SCAN single point with density of states (8 atoms, 128 k-points, 1,024-point k-mesh for the density of states): 24 s on 4 vCPUs (Intel Xeon).", "r²SCAN+SOC single point with density of states (8 atoms, 128 k-points, 1,024-point k-mesh for the density of states): 10 s on 16 vCPUs (AMD EPYC).", "Together these used 22 vCPU-minutes."]}}